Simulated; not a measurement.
{"subject": "Diffusion of Al in place of Ta, with one Ta vacancy, along the (10-12) twin boundary of TaN (WC type)", "series": ["Vacancies, alone or with a guest, diffusing along the (10-12) twin boundary of TaN (WC type), in which the moving element changes", "Diffusion of Al in place of Ta, with one Ta vacancy, along grain boundaries of TaN (WC type), in which the boundary changes"], "method": "Plane-wave PAW r²SCAN, at a cutoff of 510 eV, with no spin–orbit coupling, zero-point energy, tunnelling or entropy. The periodic cell has 176 sites and one defect, 8.3 Å from its images. Its size is fixed, as are the atoms at its second boundary, 14.3 Å away. The perfect crystal's cell has 128 sites, and meshes that are about as dense. The perfect crystal's lowest form was also relaxed in r²SCAN in a cell of 432 sites. That changes its lowest energy by -0.21 eV in r²SCAN, and the segregation energies count from there. PBEsol and RPBE take r²SCAN's change. The perfect crystal's barriers are still the smaller cell's. A learned potential proposed the defect's forms and the hops between them, some of several atoms at once, within about 4.5 Å of the boundary. An optimiser of ours then relaxed on r²SCAN's forces the forms that might be lowest, and the forms and saddles of the lowest routes, aiming at 0.03 eV/Å, on 5 k-points and with a Gaussian smearing of 0.25 eV. Those runs had no spin. For some lesser hop it found only a path that stays under the route's top, and no saddle. Hops in which atoms pass from site to site in a ring round the cell were left out. Each relaxed hop was traced from end to end, in steps that move no atom by more than about 1 Å, so a short one may have no points but its ends and its top. No frequencies were calculated. Each energy is a single point on 29 k-points, with a search for lower electronic states, extrapolated from a smearing of 0.15 eV. There the program solves a few k-points and interpolates to the rest, and the search's trials take a coarser mesh. The other methods are such single points on r²SCAN's deciding structures, on 29 k-points, scaled to their own volume of TaN: PBEsol (480 eV, lengths × 0.9954) and RPBE (480 eV, lengths × 1.0098). Lengths, charges and moments are r²SCAN's. A route is a chain of hops that carries Al on without end, at least partly along the named direction, and its migration barrier is its highest point over that defect's lowest form. A guest and its vacancy or extra atom travel together, within about half the cell's width, so routes on which they part are left out. Of the host's atoms only Ta was sent from site to site, so forms and routes with antisites weren't sought, though any that turned up count. They could raise or lower the barrier. Each migration barrier counts from the lowest state in its own cell, so where the boundary binds the mover it can have a higher one than the crystal and still carry more.", "known_errors": "In random cases without a gap, a second search, twice as hard and on another potential, changed the easiest direction's value by 0.03 eV on average (2% of the mean value), and by over 0.1 eV in 4 of 32, and the other direction's by 0.02 eV on average (1% of the mean value), and by over 0.1 eV in 3 of 32. In tests, mostly of metals' grain boundaries, a new search in a cell of about twice the area changed the easiest direction's value by 0.15 eV on average (8% of the mean value), and by over 0.1 eV in 7 of 12, and the other direction's by 0.13 eV on average (6% of the mean value), and by over 0.1 eV in 3 of 11. One ordered boundary or interface at 0 K isn't a real one, which is more disordered and has many routes. ", "lab_check": "Too few measurements could be compared to pass or fail our migration barriers in conducting compounds. The mean error of r²SCAN was 1.56 eV for 3 loosely measured activation energies of guests in films of TiN (205% of their size, with all of ours too high). Such measurements disagree widely, and a film may have open gaps between its grains.", "clean_boundary": {"method": "r²SCAN", "crystal": "WC type", "disorientation_deg": 82.25, "energy_J_m2": 1.331, "excess_volume_A": 0.49, "work_of_separation_J_m2": 5.27, "roomiest_hole_radius_A": 2.19, "roomiest_hole_radius_in_the_bulk_A": 1.84, "repeat_in_coincidence_cells": 1, "found_by": "A search of 13,492 trials on interatomic potentials, ranked by the learned PET-MAD, varied the grains' slide, the boundary's number of atoms and its repeat, at the crystal's composition. r²SCAN relaxed the lowest candidates, and this is the lowest of those that ended soundly, or the simplest that ties with it."}, "doubts": ["Some of these results are doubtful; see the notes after them."], "in_the_perfect_crystal": [{"defect": "Al in place of Ta, with one Ta vacancy", "searched": {"PET-MAD": {"starts": 41, "forms": 24, "paths": 173}, "r²SCAN": {"forms": 8, "paths": 3, "further_tops_looked_at": 4}}, "forms": [{"form": "A", "Al": {"neighbours_A": {"N": [1.85, 1.85, 1.85]}, "next_atom_beyond_those_A": 3.12, "Voronoi_volume_A3": 13.0, "from_the_nearest_Ta_site_A": 1.1, "Bader_charge_e": 2.37, "moment_muB": -0.0}, "emptiest_Ta_site_before_it_was_emptied": {"neighbours_A": {"N": [2.23, 2.23, 2.23, 2.23, 2.23, 2.23]}, "next_atom_beyond_those_A": 2.88, "Voronoi_volume_A3": 10.8}, "nearest_atom_to_that_site_now_A": 1.79, "Al_to_that_A": 1.79, "over_the_lowest_form_eV": {"r²SCAN": 0.0}}, {"form": "B", "Al": {"neighbours_A": {"N": [2.14, 2.14, 2.22, 2.22, 2.28, 2.28]}, "next_atom_beyond_those_A": 2.79, "Voronoi_volume_A3": 10.7, "from_the_nearest_Ta_site_A": 0.14, "Bader_charge_e": 2.4}, "emptiest_Ta_site_before_it_was_emptied": {"neighbours_A": {"N": [2.23, 2.23, 2.23, 2.23, 2.23, 2.23]}, "next_atom_beyond_those_A": 2.88, "Voronoi_volume_A3": 10.8}, "nearest_atom_to_that_site_now_A": 2.32, "Al_to_that_A": 3.03, "over_the_lowest_form_eV": {"r²SCAN": 0.05}}], "main_hops": [{"hop": 1, "between_forms": ["B", "B"], "atoms_that_move_A": [["Al", 3.13]], "Al_at_the_top": {"neighbours_A": {"N": [1.83, 1.83]}, "next_atom_beyond_those_A": 2.47, "Voronoi_volume_A3": 12.4, "Bader_charge_e": 2.26, "moment_muB": 0.07}, "top_over_its_two_ends_eV": {"r²SCAN": [1.14, 1.14]}, "top_over_the_lowest_form_eV": {"r²SCAN": 1.19}}, {"hop": 2, "between_forms": ["B", "B"], "atoms_that_move_A": [["Ta", 2.77]], "Ta_at_the_top": {"neighbours_A": {"N": [1.94, 1.94]}, "next_atom_beyond_those_A": 2.55, "Voronoi_volume_A3": 12.9, "Bader_charge_e": 1.95, "moment_muB": 0.21}, "top_over_its_two_ends_eV": {"r²SCAN": [3.34, 3.34]}, "top_over_the_lowest_form_eV": {"r²SCAN": 3.39}}], "lowest_route_in_any_direction": {"hops_in_a_repeat": 4, "repeat_A": 2.94, "highest_hop": 2, "migration_barrier_eV": {"r²SCAN": 3.39, "PBEsol": 3.39, "RPBE": 3.16}}}], "at_the_boundary": [{"defect": "Al in place of Ta, with one Ta vacancy", "searched": {"PET-MAD": {"starts": 122, "forms": 145, "paths": 1659}, "r²SCAN": {"forms": 36, "paths": 30, "further_tops_looked_at": 36}}, "forms": [{"form": "A", "Al": {"height_A": 1.19, "neighbours_A": {"N": [2.06, 2.06, 2.14, 2.14, 2.44]}, "next_atom_beyond_those_A": 2.8, "Voronoi_volume_A3": 12.8, "from_the_nearest_Ta_site_A": 0.18, "Bader_charge_e": 1.9}, "emptiest_Ta_site_before_it_was_emptied": {"height_A": 1.01, "neighbours_A": {"N": [2.14, 2.14, 2.26, 2.27, 2.27]}, "next_atom_beyond_those_A": 2.94, "Voronoi_volume_A3": 13.3}, "nearest_atom_to_that_site_now_A": 2.21, "Al_to_that_A": 5.81, "over_the_lowest_form_eV": {"r²SCAN": 0.0}}, {"form": "B", "Al": {"height_A": 0.16, "neighbours_A": {"N": [1.99, 2.0, 2.08]}, "next_atom_beyond_those_A": 2.77, "Voronoi_volume_A3": 13.4, "from_the_nearest_Ta_site_A": 0.71, "Bader_charge_e": 1.81}, "emptiest_Ta_site_before_it_was_emptied": {"height_A": 1.01, "neighbours_A": {"N": [2.14, 2.14, 2.26, 2.27, 2.27]}, "next_atom_beyond_those_A": 2.94, "Voronoi_volume_A3": 13.3}, "nearest_atom_to_that_site_now_A": 1.92, "Al_to_that_A": 3.96, "over_the_lowest_form_eV": {"r²SCAN": 0.34}}, {"form": "C", "Al": {"height_A": 0.25, "neighbours_A": {"N": [1.88, 1.88, 1.89]}, "next_atom_beyond_those_A": 2.36, "Voronoi_volume_A3": 10.6, "from_the_nearest_Ta_site_A": 0.75, "Bader_charge_e": 2.5}, "emptiest_Ta_site_before_it_was_emptied": {"height_A": 1.01, "neighbours_A": {"N": [2.14, 2.14, 2.26, 2.27, 2.27]}, "next_atom_beyond_those_A": 2.94, "Voronoi_volume_A3": 13.3}, "nearest_atom_to_that_site_now_A": 2.24, "Al_to_that_A": 2.35, "over_the_lowest_form_eV": {"r²SCAN": 0.46}}, {"form": "D", "Al": {"height_A": 1.17, "neighbours_A": {"N": [1.89, 1.96, 2.1]}, "next_atom_beyond_those_A": 2.47, "Voronoi_volume_A3": 13.7, "from_the_nearest_Ta_site_A": 0.5, "Bader_charge_e": 2.06}, "emptiest_Ta_site_before_it_was_emptied": {"height_A": 1.01, "neighbours_A": {"N": [2.14, 2.14, 2.26, 2.27, 2.27]}, "next_atom_beyond_those_A": 2.94, "Voronoi_volume_A3": 13.3}, "nearest_atom_to_that_site_now_A": 2.21, "Al_to_that_A": 2.5, "over_the_lowest_form_eV": {"r²SCAN": 0.51}}, {"form": "E", "Al": {"height_A": 0.08, "neighbours_A": {"N": [1.83, 1.85, 2.07, 2.07]}, "next_atom_beyond_those_A": 2.62, "Voronoi_volume_A3": 12.5, "from_the_nearest_Ta_site_A": 1.51, "Bader_charge_e": 2.45}, "emptiest_Ta_site_before_it_was_emptied": {"height_A": 0.21, "neighbours_A": {"N": [2.04, 2.12, 2.12, 2.29, 2.29]}, "next_atom_beyond_those_A": 2.94, "Voronoi_volume_A3": 12.5}, "nearest_atom_to_that_site_now_A": 1.52, "Al_to_that_A": 1.52, "over_the_lowest_form_eV": {"r²SCAN": 1.31}}, {"form": "F", "Al": {"height_A": 0.19, "neighbours_A": {"N": [1.9, 2.01, 2.06]}, "next_atom_beyond_those_A": 2.85, "Voronoi_volume_A3": 13.5, "from_the_nearest_Ta_site_A": 0.58, "Bader_charge_e": 2.01}, "emptiest_Ta_site_before_it_was_emptied": {"height_A": 0.21, "neighbours_A": {"N": [2.04, 2.12, 2.12, 2.29, 2.29]}, "next_atom_beyond_those_A": 2.94, "Voronoi_volume_A3": 12.5}, "nearest_atom_to_that_site_now_A": 1.98, "Al_to_that_A": 2.91, "over_the_lowest_form_eV": {"r²SCAN": 1.6}}, {"form": "G", "Al": {"height_A": 1.3, "neighbours_A": {"N": [1.91, 1.94, 2.06, 2.14, 2.29]}, "next_atom_beyond_those_A": 2.72, "Voronoi_volume_A3": 10.6, "from_the_nearest_Ta_site_A": 0.28}, "emptiest_Ta_site_before_it_was_emptied": {"height_A": 0.21, "neighbours_A": {"N": [2.04, 2.12, 2.12, 2.29, 2.29]}, "next_atom_beyond_those_A": 2.94, "Voronoi_volume_A3": 12.5}, "nearest_atom_to_that_site_now_A": 1.64, "Al_to_that_A": 4.29, "host_atoms_well_off_their_sites": 2, "over_the_lowest_form_eV": {"r²SCAN": 2.43}}], "main_hops": [{"hop": 1, "between_forms": ["D", "A"], "atoms_that_move_A": [["Ta", 2.7]], "Ta_at_the_top": {"height_A": 1.2, "neighbours_A": {"N": [1.93, 1.99, 2.04, 2.37]}, "next_atom_beyond_those_A": 2.85, "Voronoi_volume_A3": 15.7, "Bader_charge_e": 2.01}, "top_over_its_two_ends_eV": {"r²SCAN": [2.56, 3.06]}, "top_over_the_lowest_form_eV": {"r²SCAN": 3.06}}, {"hop": 2, "between_forms": ["G", "C"], "atoms_that_move_A": [["Al", 2.54], ["Ta", 1.64], ["N", 1.39]], "Al_at_the_top": {"height_A": 0.96, "neighbours_A": {"N": [1.89, 1.9, 1.93]}, "next_atom_beyond_those_A": 2.28, "Voronoi_volume_A3": 12.0, "Bader_charge_e": 2.37, "moment_muB": 0.0}, "top_over_its_two_ends_eV": {"r²SCAN": [0.68, 2.64]}, "top_over_the_lowest_form_eV": {"r²SCAN": 3.1}}, {"hop": 3, "between_forms": ["B", "E"], "atoms_that_move_A": [["Ta", 3.69], ["Al", 1.75]], "Al_at_the_top": {"height_A": 0.08, "neighbours_A": {"N": [1.83, 1.84, 1.97, 2.22]}, "next_atom_beyond_those_A": 2.64, "Voronoi_volume_A3": 12.0, "Bader_charge_e": 2.43}, "top_over_its_two_ends_eV": {"r²SCAN": [3.39, 2.43]}, "top_over_the_lowest_form_eV": {"r²SCAN": 3.73}}, {"hop": 4, "between_forms": ["one that isn't listed", "one that isn't listed"], "atoms_that_move_A": [["Ta", 1.56], ["Al", 0.96]], "Al_at_the_top": {"height_A": 0.26, "neighbours_A": {"N": [1.96, 1.96]}, "next_atom_beyond_those_A": 2.72, "Voronoi_volume_A3": 14.4, "moment_muB": -0.0}, "top_over_the_lowest_form_eV": {"r²SCAN": 3.98}}, {"hop": 5, "between_forms": ["B", "F"], "atoms_that_move_A": [["Ta", 2.38]], "Ta_at_the_top": {"height_A": 0.23, "neighbours_A": {"N": [1.88, 1.88, 1.92]}, "next_atom_beyond_those_A": 3.06, "Voronoi_volume_A3": 14.3, "Bader_charge_e": 2.2}, "top_over_its_two_ends_eV": {"r²SCAN": [3.66, 2.39]}, "top_over_the_lowest_form_eV": {"r²SCAN": 3.99}}], "lowest_route_along_[1-210]": {"hops_in_a_repeat": 13, "repeat_A": {"[1-210]": 2.94, "[10-1-1]": 0.0}, "highest_hop": 2, "migration_barrier_eV": {"r²SCAN": 3.1, "PBEsol": 3.06, "RPBE": 2.83}}, "lowest_route_along_[10-1-1]": {"hops_in_a_repeat": 16, "repeat_A": {"[1-210]": 2.94, "[10-1-1]": 5.85}, "highest_hop": 5, "migration_barrier_eV": {"r²SCAN": 3.99, "PBEsol": 3.96, "RPBE": 3.58}}}], "result": {"in the perfect crystal": {"migration_barrier_eV": {"r²SCAN": 3.39, "PBEsol": 3.39, "RPBE": 3.16}}, "along [1-210]": {"migration_barrier_eV": {"r²SCAN": 3.1, "PBEsol": 3.06, "RPBE": 2.83}}, "along [10-1-1]": {"migration_barrier_eV": {"r²SCAN": 3.99, "PBEsol": 3.96, "RPBE": 3.58}}, "segregation_energy_eV_negative_if_bound": {"r²SCAN": -1.53, "PBEsol": -0.97, "RPBE": -1.15}, "easiest_top_over_the_lowest_state_in_the_perfect_crystal_eV": {"r²SCAN": 1.57, "PBEsol": 2.09, "RPBE": 1.68}, "easiest_direction_less_the_perfect_crystal_eV": {"r²SCAN": -0.29, "PBEsol": -0.33, "RPBE": -0.34}, "agreement": "The methods agree on the sign. In r²SCAN, PBEsol and RPBE the migration barrier is lower along the boundary. They span 0.05 eV, or 15% of the largest.", "with_the_segregation_energy_counted": {"about": "That difference plus the segregation energy is the change in the activation energy of the flux that this defect carries, while it's dilute and in equilibrium with the perfect crystal. A strongly bound one soon fills its sites, and then gains less. Another defect may carry more.", "easiest_direction_less_the_perfect_crystal_eV": {"r²SCAN": -1.82, "PBEsol": -1.3, "RPBE": -1.48}, "agreement": "The methods agree on the sign. In r²SCAN, PBEsol and RPBE that flux has a lower activation energy along the boundary. They span 0.52 eV, or 29% of the largest."}, "log10_rates": {"about": "The common logarithm of (kT/h) exp(−E/kT), per second, with that migration barrier as E. The prefactor is assumed, and entropies and correlation are left out, so it may be off by a few powers of ten. It's for a defect that is already there.", "at_100_C": {"easiest direction": {"r²SCAN": -29.0, "PBEsol": -28.4, "RPBE": -25.3, "spread": 3.7}, "perfect crystal": {"r²SCAN": -32.9, "PBEsol": -32.9, "RPBE": -29.8, "spread": 3.1}}, "at_400_C": {"easiest direction": {"r²SCAN": -10.1, "PBEsol": -9.8, "RPBE": -8.0, "spread": 2.1}, "perfect crystal": {"r²SCAN": -12.2, "PBEsol": -12.2, "RPBE": -10.5, "spread": 1.7}}}}, "structures": {"of": "Al in place of Ta, with one Ta vacancy, at the boundary, relaxed in r²SCAN", "cell_A": [[5.873, 5.8473, 0.0], [-5.873, 5.8473, 0.0], [0.0, 0.0, 28.5803]], "boundary_at_z_A": 14.29, "symbols": "N N N N N N N N N N N N Ta Ta Ta Ta Ta Ta Ta Ta Ta Ta Ta Ta N N N N N N N N N N N N N N N N N N N N N N N N N N N N N N N N N N N N N N N N N N N N N N N N N N N N N N N N N N N N N N N N N N N N N N N N N N N N Ta Ta Ta Ta Ta Ta Ta Ta Ta Ta Ta Ta Ta Ta Ta Ta Ta Ta Ta Ta Ta Ta Ta Ta Ta Ta Ta Ta Ta Ta Ta Ta Ta Ta Ta Ta Ta Ta Ta Ta Ta Ta Ta Ta Ta Ta Ta Ta Ta Ta Ta Ta Ta Ta Ta Ta Ta Ta Ta Ta Ta Ta Ta Ta Ta Ta Ta Ta Ta Ta Ta Ta Ta Ta Al", "lowest_form_A": [[-2.94, 6.3, 0.2], [-2.94, 9.8, 1.61], [-1.47, 10.99, 26.83], [0.0, 0.46, 0.2], [-0.0, 3.95, 1.61], [1.47, 5.14, 26.83], [-0.0, 6.3, 0.2], [-0.0, 9.8, 1.61], [1.47, 10.99, 26.83], [2.94, 6.3, 0.2], [2.94, 9.8, 1.61], [4.4, 10.99, 26.83], [-1.47, 10.4, 0.21], [-2.94, 7.7, 1.79], [-1.47, 7.28, 27.57], [1.47, 4.55, 0.21], [0.0, 1.85, 1.79], [1.47, 1.44, 27.57], [1.47, 10.4, 0.21], [-0.0, 7.7, 1.79], [1.47, 7.28, 27.57], [4.4, 10.4, 0.21], [2.94, 7.7, 1.79], [4.4, 7.28, 27.57], [-1.47, 6.34, 2.83], [-2.94, 8.55, 4.01], [-1.47, 10.78, 5.24], [-2.93, 7.14, 6.5], [-1.47, 9.36, 7.76], [-2.93, 11.58, 9.01], [-1.47, 7.96, 10.26], [-2.92, 10.2, 11.53], [-1.47, 6.62, 12.57], [-2.85, 11.05, 14.37], [-2.92, 7.75, 15.87], [-1.47, 11.24, 17.06], [-2.93, 9.0, 18.28], [-1.47, 6.78, 19.52], [-2.94, 10.4, 20.78], [-1.47, 8.19, 22.04], [-2.94, 5.97, 23.29], [-1.47, 9.6, 24.54], [-2.94, 7.38, 25.83], [1.47, 0.49, 2.83], [0.0, 2.7, 4.01], [1.47, 4.93, 5.24], [0.0, 1.3, 6.5], [1.47, 3.52, 7.76], [-0.0, 5.73, 9.02], [1.48, 2.11, 10.25], [0.1, 4.29, 11.49], [1.48, 0.75, 12.56], [0.09, 5.37, 14.53], [-0.01, 1.86, 15.88], [1.48, 5.33, 17.11], [-0.0, 3.15, 18.28], [1.47, 0.92, 19.52], [0.0, 4.56, 20.77], [1.47, 2.34, 22.04], [0.0, 0.13, 23.29], [1.47, 3.75, 24.54], [0.0, 1.54, 25.83], [1.47, 6.34, 2.83], [-0.0, 8.55, 4.01], [1.47, 10.78, 5.24], [-0.0, 7.14, 6.5], [1.46, 9.37, 7.76], [-0.0, 11.58, 9.01], [1.46, 7.96, 10.25], [-0.01, 10.2, 11.53], [1.46, 6.6, 12.56], [-0.09, 11.05, 14.37], [-0.02, 7.75, 15.87], [1.46, 11.18, 17.11], [-0.0, 9.0, 18.28], [1.47, 6.77, 19.52], [0.0, 10.4, 20.78], [1.47, 8.19, 22.04], [0.0, 5.97, 23.29], [1.47, 9.6, 24.54], [0.0, 7.38, 25.83], [4.4, 6.34, 2.83], [2.94, 8.55, 4.01], [4.4, 10.78, 5.24], [2.94, 7.14, 6.5], [4.4, 9.37, 7.75], [2.94, 11.58, 9.02], [4.4, 7.98, 10.24], [2.84, 10.13, 11.49], [4.4, 6.75, 12.55], [2.85, 11.21, 14.53], [2.94, 7.71, 15.88], [4.4, 11.24, 17.06], [2.94, 8.99, 18.28], [4.4, 6.78, 19.52], [2.94, 10.41, 20.77], [4.4, 8.19, 22.04], [2.94, 5.97, 23.29], [4.4, 9.6, 24.54], [2.94, 7.38, 25.83], [-1.47, 9.99, 3.15], [-2.94, 6.38, 4.39], [-1.47, 8.59, 5.67], [-2.94, 10.81, 6.92], [-1.47, 7.17, 8.2], [-2.93, 9.4, 9.44], [-1.47, 11.64, 10.68], [-2.92, 8.0, 11.97], [-1.47, 6.69, 14.53], [-2.98, 9.84, 16.07], [-1.47, 7.58, 17.41], [-2.93, 11.17, 18.66], [-1.47, 8.96, 19.93], [-2.94, 6.74, 21.19], [-1.47, 10.37, 22.44], [-2.94, 8.16, 23.71], [-1.47, 5.95, 24.95], [-2.94, 9.55, 26.24], [1.47, 4.14, 3.15], [0.0, 0.54, 4.39], [1.47, 2.75, 5.66], [0.0, 4.96, 6.92], [1.47, 1.33, 8.17], [0.01, 3.55, 9.43], [1.47, 5.75, 10.67], [0.06, 2.16, 11.93], [1.37, 4.41, 13.29], [1.46, 1.47, 14.45], [0.05, 4.0, 16.07], [1.47, 1.69, 17.42], [-0.0, 5.32, 18.66], [1.47, 3.1, 19.93], [-0.0, 0.89, 21.19], [1.47, 4.52, 22.44], [0.0, 2.31, 23.71], [1.47, 0.1, 24.95], [0.0, 3.71, 26.24], [1.47, 9.99, 3.15], [0.0, 6.38, 4.39], [1.47, 8.6, 5.66], [-0.0, 10.81, 6.92], [1.46, 7.18, 8.17], [-0.01, 9.4, 9.44], [1.46, 11.6, 10.67], [-0.02, 8.0, 11.97], [1.56, 10.26, 13.29], [1.47, 7.32, 14.45], [0.04, 9.84, 16.07], [1.47, 7.54, 17.42], [-0.01, 11.17, 18.66], [1.47, 8.95, 19.93], [-0.0, 6.74, 21.19], [1.47, 10.37, 22.44], [0.0, 8.16, 23.71], [1.47, 5.95, 24.95], [0.0, 9.55, 26.24], [4.4, 9.99, 3.15], [2.94, 6.38, 4.39], [4.4, 8.6, 5.66], [2.94, 10.81, 6.92], [4.4, 7.19, 8.17], [2.93, 9.4, 9.43], [4.4, 11.56, 10.75], [2.88, 8.01, 11.93], [4.4, 6.82, 14.54], [2.88, 9.84, 16.07], [4.4, 7.57, 17.42], [2.94, 11.17, 18.66], [4.4, 8.96, 19.93], [2.94, 6.74, 21.19], [4.4, 10.37, 22.44], [2.94, 8.16, 23.71], [4.4, 5.95, 24.95], [2.94, 9.55, 26.24], [-1.47, 10.22, 13.1]], "top_of_the_easiest_route_A": [[-2.94, 6.3, 0.2], [-2.94, 9.8, 1.61], [-1.47, 10.99, 26.83], [0.0, 0.46, 0.2], [0.0, 3.95, 1.61], [1.47, 5.14, 26.83], [0.0, 6.3, 0.2], [0.0, 9.8, 1.61], [1.47, 10.99, 26.83], [2.94, 6.3, 0.2], [2.94, 9.8, 1.61], [4.4, 10.99, 26.83], [-1.47, 10.4, 0.21], [-2.94, 7.7, 1.79], [-1.47, 7.28, 27.57], [1.47, 4.55, 0.21], [0.0, 1.85, 1.79], [1.47, 1.44, 27.57], [1.47, 10.4, 0.21], [0.0, 7.7, 1.79], [1.47, 7.28, 27.57], [4.4, 10.4, 0.21], [2.94, 7.7, 1.79], [4.4, 7.28, 27.57], [-1.47, 6.34, 2.82], [-2.94, 8.56, 4.0], [-1.48, 10.78, 5.24], [-2.95, 7.16, 6.49], [-1.48, 9.38, 7.75], [-2.96, 11.59, 9.0], [-1.48, 7.99, 10.26], [-3.0, 10.18, 11.52], [-1.46, 6.58, 12.57], [-2.9, 10.91, 14.42], [-2.91, 7.71, 15.88], [-1.44, 11.18, 17.12], [-2.92, 8.98, 18.32], [-1.44, 6.75, 19.55], [-2.92, 10.39, 20.8], [-1.45, 8.17, 22.05], [-2.93, 5.96, 23.3], [-1.46, 9.59, 24.55], [-2.93, 7.38, 25.84], [1.46, 0.5, 2.82], [-0.01, 2.71, 4.0], [1.46, 4.93, 5.24], [-0.02, 1.3, 6.49], [1.45, 3.53, 7.75], [-0.02, 5.75, 8.99], [1.44, 2.12, 10.26], [-0.02, 4.33, 11.49], [1.43, 0.75, 12.57], [-0.06, 5.24, 14.48], [0.07, 1.88, 15.93], [1.49, 5.32, 17.11], [0.02, 3.12, 18.3], [1.48, 0.9, 19.56], [0.02, 4.54, 20.79], [1.48, 2.33, 22.05], [0.01, 0.11, 23.3], [1.48, 3.74, 24.55], [0.0, 1.53, 25.84], [1.46, 6.34, 2.82], [-0.01, 8.55, 4.0], [1.46, 10.78, 5.24], [-0.01, 7.16, 6.49], [1.45, 9.38, 7.74], [-0.02, 11.59, 9.01], [1.44, 7.98, 10.22], [-0.01, 10.22, 11.56], [1.45, 6.6, 12.54], [0.12, 11.05, 14.47], [-0.02, 7.75, 15.91], [1.49, 11.19, 17.14], [0.03, 8.97, 18.31], [1.49, 6.76, 19.53], [0.02, 10.38, 20.8], [1.48, 8.17, 22.05], [0.01, 5.96, 23.3], [1.48, 9.59, 24.55], [0.0, 7.38, 25.84], [4.4, 6.34, 2.82], [2.93, 8.55, 4.0], [4.39, 10.78, 5.23], [2.92, 7.15, 6.49], [4.39, 9.38, 7.74], [2.92, 11.6, 8.99], [4.39, 7.96, 10.23], [2.92, 10.22, 11.47], [4.28, 6.69, 12.69], [2.96, 11.18, 14.5], [2.98, 7.84, 15.93], [4.42, 11.21, 17.12], [2.96, 8.98, 18.3], [4.42, 6.76, 19.53], [2.95, 10.38, 20.8], [4.42, 8.17, 22.05], [2.95, 5.96, 23.3], [4.41, 9.59, 24.55], [2.94, 7.38, 25.83], [-1.47, 9.99, 3.15], [-2.94, 6.39, 4.38], [-1.48, 8.61, 5.66], [-2.95, 10.82, 6.91], [-1.48, 7.2, 8.16], [-2.96, 9.4, 9.44], [-1.51, 11.61, 10.71], [-2.97, 7.98, 11.97], [-1.36, 6.96, 14.57], [-2.95, 9.81, 16.12], [-1.45, 7.55, 17.46], [-2.91, 11.15, 18.68], [-1.45, 8.93, 19.96], [-2.92, 6.72, 21.21], [-1.46, 10.36, 22.46], [-2.93, 8.15, 23.72], [-1.46, 5.94, 24.95], [-2.93, 9.55, 26.25], [1.46, 4.14, 3.15], [-0.01, 0.54, 4.38], [1.46, 2.76, 5.66], [-0.01, 4.98, 6.9], [1.45, 1.34, 8.16], [-0.02, 3.55, 9.41], [1.45, 5.76, 10.66], [-0.05, 2.15, 11.94], [1.4, 4.3, 13.26], [1.42, 1.3, 14.55], [0.07, 3.95, 16.09], [1.5, 1.68, 17.46], [0.02, 5.3, 18.68], [1.49, 3.09, 19.96], [0.01, 0.87, 21.2], [1.48, 4.51, 22.46], [0.01, 2.3, 23.72], [1.48, 0.09, 24.95], [0.0, 3.7, 26.25], [1.46, 9.99, 3.14], [-0.01, 6.39, 4.38], [1.46, 8.6, 5.66], [-0.02, 10.82, 6.91], [1.45, 7.2, 8.16], [-0.02, 9.42, 9.44], [1.44, 11.63, 10.66], [0.02, 8.01, 11.99], [1.51, 10.26, 13.24], [2.45, 6.99, 14.28], [0.03, 9.84, 16.08], [1.47, 7.54, 17.4], [0.02, 11.14, 18.69], [1.49, 8.93, 19.94], [0.02, 6.72, 21.2], [1.48, 10.35, 22.46], [0.01, 8.15, 23.72], [1.48, 5.94, 24.95], [0.0, 9.55, 26.25], [4.4, 9.99, 3.14], [2.93, 6.39, 4.38], [4.39, 8.6, 5.66], [2.92, 10.83, 6.9], [4.39, 7.18, 8.17], [2.92, 9.42, 9.39], [4.39, 11.64, 10.65], [2.91, 8.05, 11.84], [4.4, 10.27, 13.17], [2.95, 9.87, 16.12], [4.45, 7.52, 17.38], [2.96, 11.15, 18.7], [4.42, 8.93, 19.94], [2.95, 6.72, 21.2], [4.42, 10.36, 22.46], [2.95, 8.15, 23.72], [4.41, 5.94, 24.95], [2.94, 9.55, 26.25], [-1.36, 10.74, 13.33]]}, "notes_on_the_results": {"doubts": ["For Al in place of Ta, with one Ta vacancy, at the boundary: it probably lies lower just beyond the searched zone, so it may not stay at the boundary.", "For Al in place of Ta, with one Ta vacancy, in the perfect crystal: the final single point at its lowest form is magnetic, which lowers it by 0.06 eV in r²SCAN, and it wasn't relaxed in that state.", "For Al in place of Ta, with one Ta vacancy, in the perfect crystal: the final single point at its highest point in any direction is magnetic, which lowers it by 0.09 eV in r²SCAN, and it wasn't relaxed in that state."]}, "run_times": ["search for forms and paths on the learned potential PET-MAD, 2 runs (175 atoms): 1,068 to 6,680 s each on 16 vCPUs (Intel Xeon).", "r²SCAN relaxations of forms, paths and saddles in the DFT code, in which at least one calculation stopped for want of memory, 93 runs: 383 to 1,634 s each on 8 vCPUs (AMD EPYC, AMD EPYC 9755, Intel Xeon).", "r²SCAN relaxations of forms, paths and saddles in the DFT code, 93 runs (175 atoms): 381 to 6,169 s each on 16 vCPUs (AMD EPYC, AMD EPYC 9755, Intel Xeon, Intel Xeon 6975P-C, Intel Xeon Platinum 8259CL, Intel Xeon Platinum 8488C).", "search for forms and paths on the learned potential PET-MAD, 24 runs (127 to 175 atoms): 2 to 3,534 s each on 8 vCPUs (AMD EPYC, AMD EPYC 9755, Intel Xeon).", "r²SCAN single point, with a search for lower electronic states, in the DFT code, 19 runs (127 to 432 atoms): 59 to 420 s each on one H100.", "PBEsol stresses of the perfect crystal, for its lattice, in the DFT code (2 atoms): 7 s on 16 vCPUs (AMD EPYC).", "PBEsol single point, with a search for lower electronic states, in the DFT code, 8 runs (127 to 175 atoms): 27 to 49 s each on one H100.", "RPBE stresses of the perfect crystal, for its lattice, in the DFT code (2 atoms): 10 s on 16 vCPUs (AMD EPYC).", "RPBE single point, with a search for lower electronic states, in the DFT code, 8 runs (127 to 175 atoms): 35 to 104 s each on one H100.", "r²SCAN single point, with a search for lower electronic states, in the DFT code, 2 runs (128 to 176 atoms): 491 to 1,677 s each on 16 vCPUs (AMD EPYC, Intel Xeon 6975P-C).", "PBEsol single point, with a search for lower electronic states, in the DFT code, 2 runs (128 to 176 atoms): 308 to 1,180 s each on 16 vCPUs (AMD EPYC, Intel Xeon 6975P-C).", "RPBE single point, with a search for lower electronic states, in the DFT code, 2 runs (128 to 176 atoms): 261 to 1,127 s each on 16 vCPUs (AMD EPYC, Intel Xeon 6975P-C).", "r²SCAN relaxations of forms, paths and saddles in the DFT code, 16 runs (127 atoms): 226 to 2,984 s each on 8 vCPUs (AMD EPYC, AMD EPYC 9755, Intel Xeon).", "r²SCAN relaxation (127 atoms): 360 s on 8 vCPUs (Intel Xeon).", "r²SCAN relaxation (431 atoms): 41 s on one H100."]}